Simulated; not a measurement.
{"formula": "MgSnF6", "space_group": "Fm-3m", "property": "spin–orbit splittings at the band edges", "method": {"name": "r²SCAN with spin–orbit coupling", "program": "dft", "known_error": "In our tests on 11 semiconductors with no atom heavier than tellurium, r²SCAN's split-off energies were typically 5% under the measured ones (in Carrier and Wei, arXiv:cond-mat/0403409), while its gaps are usually too narrow, and its spin splittings have had only one test against measurement (Sakano et al., arXiv:1205.3005)."}, "notes": ["The bands, and so the gap, were made self-consistent with spin–orbit coupling, with no atom moved.", "The crystal has an inversion, which with time reversal keeps every level twofold, so no band's spins are split.", "The remaining notes are on the crystal's structure and ground state.", "The gap of a halide in r²SCAN is typically 25 to 35% too narrow, by our tests."], "caution": "The crystal's structure or ground state is in some doubt; see the notes after the results.", "structure": {"cell": {"a": 7.878}, "sites": [["Mg", "4a", 0, 0, 0], ["Sn", "4b", 0.5, 0.5, 0.5], ["F", "24e", 0.2507, 0, 0]], "relaxed_in": "r²SCAN", "starting_structure": "a calculated one from the Open Quantum Materials Database"}, "values": {"r²SCAN_gap_without_the_coupling_eV": 6.13, "r²SCAN_gap_with_the_coupling_eV": 6.12, "valence_top_at": "Γ", "conduction_bottom_at": "Γ", "valence_split_off_energy_eV": 0.033, "valence_spin_splitting_meV": 0, "valence_spin_splitting_coefficient_α_eV_Å": 0, "conduction_spin_splitting_meV": 0, "conduction_spin_splitting_coefficient_α_eV_Å": 0}, "ground_state": {"method": "r²SCAN", "program": "dft", "energy_above_hull_meV_per_atom": 12, "magnetic_order": "none"}, "notes_on_the_results": {"notes": ["Without the coupling, the valence edge at Γ is a threefold level. With it, the edge there is fourfold, counting spins, and a twofold level lies 33 meV lower, which is the split-off energy.", "Without the coupling, the conduction edge isn't a threefold level that lies clear of the other bands, so it gets no split-off energy.", "The remaining notes are on the crystal's structure and ground state.", "The crystal lies 12 meV per atom above another structure of this formula, one from the Materials Project in space group R-3."]}, "run_times": {"this_property": ["r²SCAN+SOC single point with band energies (8 atoms, 4×4×4 k-mesh, with a search for the band edges over many further k-points): 5 s on 16 vCPUs (AMD EPYC)."]}}